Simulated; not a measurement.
{"formula": "MgCu2", "space_group": "Fd-3m", "property": "sound speeds, the Debye temperature, and rough estimates of the thermal conductivity", "method": {"name": "Christoffel's equation for sound, starting from the crystal as relaxed in OFR2", "program": "VASP 6.6.1", "run_in": "OFR2", "by_quantity": ["Debye temperature, longitudinal speed of sound, transverse speed of sound: OFR2, from the elastic constants"], "in_general": "The elastic constants, from strained cells in the ground state's own method, give the speeds and the Debye temperature. Cahill's model gives the conductivity of a glass, and Slack's formula a rough one for the crystal, with no scattering calculated and the anharmonicity guessed from Poisson's ratio. In our test on 51 measured crystals, with r²SCAN's elastic constants, Slack's was typically off by a factor of 2.6, either way. The ground state's own program gives the stresses. Our own scripts fit the elastic constants to them, and apply the published formulas.", "as_run": ["The strained cells have a Gaussian smearing of 0.1 eV, on a k-mesh whose supercell is about 100 Å across."]}, "structure": {"origin_choice": 2, "cell": {"a": 6.918}, "sites": [["Mg", "8a", 0.125, 0.125, 0.125], ["Cu", "16d", 0.5, 0.5, 0.5]], "relaxed_in": "OFR2", "starting_structure": "a measured one from the Crystallography Open Database"}, "values": {"longitudinal_sound_speed_of_a_polycrystal_in_km/s": 5.18, "shear_sound_speed_of_a_polycrystal_in_km/s": 2.65, "Debye_mean_of_the_sound_speeds_in_km/s": 2.96, "highest_sound_speed_in_any_direction_in_km/s": 5.34, "lowest_sound_speed_in_any_direction_in_km/s": 2.34, "acoustic_impedance_of_a_polycrystal_in_MRayl": 31.4, "Debye_temperature_from_the_elastic_constants_in_K": 368, "least_lattice_thermal_conductivity_at_300_K_by_Cahill's_model_in_W/(m_K)": 0.91, "lattice_thermal_conductivity_at_300_K_by_Slack's_formula_in_W/(m_K)": null}, "notes_on_the_results": {"notes": ["Sound, from the elastic constants by VASP's OFR2: in a polycrystal 5.18 km/s lengthwise and 2.65 in shear, from a bulk modulus of 106 GPa, a shear modulus of 42.8 GPa and a density of 6.07 g/cm³. Its acoustic impedance is 31.4 MRayl.", "The three waves' speeds in km/s are 4.97, 2.89 and 2.89 along a. Over all directions they range from 2.34 to 5.34.", "Debye temperature: 368 K, from a mean speed of 2.96 km/s, which is over the single crystal's directions and weights the slowest waves most.", "Cahill's model gives 0.91 W/(m K) at 300 K for the conductivity that its lattice would have as a glass, which is roughly the least that it could have.", "In OFR2 it is a metal, whose electrons carry and scatter heat, so Slack's estimate is left out.", "The strained cells have a Gaussian smearing of 0.1 eV, on a k-mesh whose supercell is about 100 Å across. A Gaussian smearing of 0.1 eV, as here, can hide a softness that comes from flat bands at the Fermi level, and this calculation tests neither that width nor its k-mesh."]}, "run_times": {"this_calculation": ["The learned potential PET-OMat, finite-difference Hessian to precondition DFT's relaxation, 2 runs (6 atoms): 15 s each on 4 vCPUs (AMD EPYC).", "VASP, OFR2 relaxation in a fixed cell for the elastic constants, 2 runs (6 atoms, 21×21×21 k-mesh): 8.9 min (2 steps) and 13 min (3 steps) on 32 vCPUs (AMD EPYC).", "Together these used 12 vCPU-hours."]}}